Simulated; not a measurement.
{"formula": "In3O3(PO4)", "space_group": "R3m", "property": "band gap", "method": {"name": "HSE06, without phonons or spin–orbit coupling, but for the values that name the coupling", "program": "dft", "known_error": "In our tests on 31 oxides and halides of Zn, Cd, Ga, In, Ge, Sn or Sb, HSE06's gap was nearly always narrower than the measured one, by 0.55 eV on average."}, "notes": ["Coordinates of k are in the reciprocal axes of the conventional cell."], "values": {"band_gap_eV": 3.84, "gap_type": "indirect, but nearly direct", "valence_top_at": "zone-boundary point k = (0.5, 0, 0.5)", "conduction_bottom_at": "Γ", "least_direct_gap_eV": 3.85, "least_direct_gap_at": "Γ", "band_gap_with_spin_orbit_eV": 3.84}, "structure": {"cell": {"a": 8.446, "c": 7.427}, "sites": [["In", "9b", 0.135, 0.865, 0], ["P", "3a", 0, 0, 0.6033], ["O", "3a", 0, 0, 0.8164], ["O", "9b", 0.2089, 0.7911, 0.772], ["O", "9b", 0.2329, 0.7671, 0.2102]], "relaxed_in": "r²SCAN", "starting_structure": "a calculated one from the Alexandria database"}, "ground_state": {"method": "r²SCAN", "program": "dft", "energy_above_hull_meV_per_atom": 70, "band_gap_eV": 2.72, "magnetic_order": "none"}, "notes_on_the_results": {"notes": ["Spin–orbit coupling doesn't change the gap in r²SCAN on this structure, and so is taken not to change HSE06's."]}, "run_times": {"this_property": ["HSE06 single point with band energies (11 atoms, 80 k-points, bands at 3 k-points): 28 s on 16 vCPUs (AMD EPYC).", "r²SCAN+SOC single point with band energies (11 atoms, 80 k-points, with a search for the band edges over many further k-points): 22 s on 16 vCPUs (AMD EPYC).", "Together these used 13 vCPU-minutes.", "Of these, the runs added for a study of the band edges with spin–orbit coupling (methods run: r²SCAN+SOC) used 5.9 vCPU-minutes.", "A calculation may also rest on runs that weren't added for it."]}}